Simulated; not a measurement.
{"step": "CH3NH2* → CH3NH* + H*", "face": "Mo(111)", "about": "Part of a network of reactions for the thermal atomic layer deposition of Mo on itself. The slab was cut from the crystal at rev-vdW-DF2's lattice (a = 3.149 Å), and is 9.7 Å thick, with its lowest 50% of atoms held. In rev-vdW-DF2 its surface energy is 8% above that of the lowest face that was tried, (110). In rev-vdW-DF2's tests of this slab with Cl, CO and an adatom, a finer k-mesh than the energies' moved an energy of adsorption by up to 0.03 eV (1.5%), a wider cell (where the site was the same) by 0.010 eV (0.6%), and more held layers by 0.06 eV (3.7%), where the percentages are of those energies' mean size.", "method": "Plane-wave PAW DFT in our DFT code. rev-vdW-DF2 made the structures and vibrations, from starts that learned potentials proposed, and r²SCAN+rVV10, optB88-vdW and RPBE are single points on those structures. optB88-vdW is close kin to rev-vdW-DF2, so their agreement shows little, and RPBE has no dispersion, so it binds large fragments too weakly. A star marks what is adsorbed. Each fragment is alone in its cell on a clean face, where a film that grows is crowded and rough. Energies are electronic, with no zero-point energy unless they say so. The slab is Mo84, with its lowest 42 atoms held, in a cell of 1.20 nm² by 27.5 Å, with a dipole correction. Its k-mesh is 2×2 shifted for structures and 3×3 shifted for energies, which are extrapolated from a Gaussian smearing of 0.2 eV. Each energy had a search for lower electronic states. rev-vdW-DF2's also tested for a magnet, and the other methods have spin only where it found one. Wavenumbers are with the slab held still, so by the reduced mass the stretch of a bond to one of its atoms is too low, by up to about half where that atom is much the lighter. Reactants and products are each at their lowest found, and apart, from runs that aren't among those timed here. Free molecules and solids were relaxed in rev-vdW-DF2 too, in cells and meshes of their own, and each method has one cutoff for them and the slab. Atoms count as bonded within 1.22 times the sum of their covalent radii plus 0.1 Å, and hollows of different stacking aren't told apart.", "search": "The learned potential PET-MAD began 18 scans and 40 guesses with the bonds half made, and refined the lowest, which it also tried at 24 other places. Another learned potential climbed from 32 copies of the lowest tops. DFT tried 2 of the lowest paths, and a lower one may exist. Moves between sites and conformers are taken to be faster than the step. One calculator jumped between all these structures, which is the likely cause of any warning on its trajectory's energy.", "known_errors": ["Against 15 barriers of small molecules on Ru, Rh, Ir and NiAl, derived from measurements (three are those of functionals that match molecular beams, one of them RPBE), the mean absolute error was 0.41 eV (46% of the mean size) in rev-vdW-DF2, 0.50 (55%) in r²SCAN+rVV10, 0.35 (39%) in optB88-vdW and 0.16 (18%) in RPBE. On average rev-vdW-DF2 put the 7 from the gas 0.56 eV (77%) too low, the 5 splittings on the surface 0.29 eV (31%) too low and the 3 recombinations 0.28 eV (22%) too high. In rev-vdW-DF2, 29 differences between them of over 0.2 eV (0.87 on average) were 58% off, and 86% had the right sign. So rev-vdW-DF2 missed our pass mark (0.2 eV and 25%, with differences under 50% off and 85% right in sign). RPBE met it. Trends between faces are barely tested. No measured case had a halogen, a precursor or a large ligand, or was on Mo or a silicide.", "A random 162 steps were searched again on PET-MAD alone, about three times as hard and from another seed. In rev-vdW-DF2 its top was over 0.1 eV lower (about 14% of a typical barrier) in 24, and that much higher in 11. Only 10 of the lower ones were converged saddles that lead to the products, and those were at most 0.5 eV lower.", "As a test of the program alone, VASP made r²SCAN+rVV10 single points on the same structures for 1099 steps of smaller fragments without spin. Its barriers differed from our DFT code's by a mean 0.004 eV (0.6% of their mean size), and by at most 0.03."], "outcome": "The top is a saddle that was converged on DFT's forces, with a negative curvature along its mode. DFT relaxations from its two sides gave the structures before and after it. Those could stop at 0.05 eV/Å, so either may be a shelf and no true minimum.", "top_above_the_reactants_eV": {"rev-vdW-DF2": 0.76, "r²SCAN+rVV10": 0.78, "optB88-vdW": 0.8, "RPBE": 0.97, "range": "0.21 eV, 25% of their mean size (0.04 eV without RPBE)"}, "top_above_the_free_molecule_eV": {"rev-vdW-DF2": -0.5, "r²SCAN+rVV10": -0.6, "optB88-vdW": -0.48, "RPBE": 0.25, "range": "0.85 eV, 186% of their mean size (0.12 eV without RPBE)", "signs": "differ, but only by RPBE's"}, "reaction_energy_eV": {"rev-vdW-DF2": -0.67, "r²SCAN+rVV10": -0.8, "optB88-vdW": -0.68, "RPBE": -0.45, "range": "0.35 eV, 54% of their mean size (0.13 eV without RPBE)", "signs": "agree"}, "rates": {"about": "By transition-state theory, at kT/h over the highest in free energy of the top and the two sides, with no tunnelling, diffusion or count of equivalent paths. Where two fragments meet, a constant is per site, and is to be multiplied by both coverages. The adsorbate's atoms vibrate harmonically on a rigid slab, with imaginary modes and those under 50 cm⁻¹ raised to that, which understates the entropy of what is loosely bound.", "°C": [200, 300, 400], "forward": {"rev-vdW-DF2_zero_point_change_to_the_top_eV": -0.2, "rev-vdW-DF2_prefactor_over_the_top_at_300_°C_per_s": "1.2e+12", "log10_rate_constant_per_s": {"rev-vdW-DF2": [6.1, 7.1, 7.9], "r²SCAN+rVV10": [5.8, 7.0, 7.8], "optB88-vdW": [5.6, 6.8, 7.6], "RPBE": [3.8, 5.2, 6.3], "range": [2.3, 1.9, 1.6], "range_without_RPBE": [0.5, 0.3, 0.3]}}, "backward": {"rev-vdW-DF2_zero_point_change_to_the_top_eV": -0.01, "rev-vdW-DF2_prefactor_over_the_top_at_300_°C_per_s": "8.4e+12", "log10_rate_constant_per_s": {"rev-vdW-DF2": [-2.2, 0.5, 2.4], "r²SCAN+rVV10": [-3.8, -0.8, 1.2], "optB88-vdW": [-2.7, 0.1, 2.0], "RPBE": [-2.2, 0.5, 2.4], "range": [1.6, 1.3, 1.2], "range_without_RPBE": [1.6, 1.3, 1.2]}}, "from_the_gas": {"about": "Of an ideal gas that is trapped at every collision, and then either leaves or takes this step, on 15 sites a nm².", "collisions_per_site_and_s_at_10_Pa": [14000.0, 13000.0, 12000.0], "log10_chance_per_collision": {"rev-vdW-DF2": [0.0, 0.0, 0.0], "r²SCAN+rVV10": [0.0, 0.0, 0.0], "optB88-vdW": [0.0, 0.0, -0.1], "RPBE": [-5.4, -5.0, -4.7], "range": [5.4, 5.0, 4.7], "range_without_RPBE": [0.0, 0.0, 0.1]}}}, "in_rev-vdW-DF2": {"apart": {"CH3NH2*": "N to 1 Mo", "CH3NH*": "N to 2 Mo", "H*": "H to 2 Mo"}, "along_the_path": {"before": {"eV_against_the_top_on_the_structures_mesh": -0.74, "parting_N5–H7_Å": 1.03, "bonded": "N to 1 Mo"}, "top": {"eV_against_the_top_on_the_structures_mesh": 0.0, "parting_N5–H7_Å": 1.38, "bonded": "N to 2 Mo; H to 1 Mo"}, "after": {"eV_against_the_top_on_the_structures_mesh": -1.27, "parting_N5–H7_Å": 2.84, "bonded": "N to 2 Mo; H to 3 Mo"}}, "at_the_top": {"bonds_to_the_slab_Å": {"N5–Mo(s)": [2.18, 2.49], "H7–Mo(s)": [1.9]}, "own_bonds_Å": {"C1–H2": 1.1, "C1–H3": 1.1, "C1–H4": 1.1, "C1–N5": 1.48, "N5–H6": 1.03}, "bader_charge_e": -0.38, "bader_charges_e": {"C1": 0.29, "H2": 0.02, "H3": 0.02, "H4": 0.01, "N5": -1.04, "H6": 0.36, "H7": -0.03}, "work_function_eV": {"clean": 4.27, "with_it": 3.82}, "d_band_centre_of_the_bonded_atoms_when_clean_eV": -0.15, "largest_move_of_a_slab_atom_Å": 0.09, "wavenumbers_cm-1": "1261i 71 119 136 215 237 391 617 952 981 1065 1088 1271 1385 1430 1441 1470 2911 2979 3002 3303", "structure_Å": "C1 0.00 0.00 2.66; H2 0.56 0.56 3.43; H3 -0.77 0.66 2.24; H4 -0.49 -0.86 3.14; N5 0.91 -0.44 1.58; H6 1.74 -0.91 1.98; H7 0.43 -1.64 1.13; Mo(s) 0.02 -1.09 -0.64; Mo(s) 1.72 0.91 0.06"}}, "notes": ["No barrier was sought between the gas and its adsorbed state."], "run_times": ["a search for a fragment's poses with the learned potential PET-MAD (91 atoms): 159 s on 16 vCPUs (AMD EPYC).", "a search for a step's saddles with the learned potential PET-MAD (91 atoms): 1,665 s on 16 vCPUs (Intel Xeon).", "rev-vdW-DF2 search for a saddle and its ends in our DFT code, with the learned potential PET-MAD choosing the steps (91 atoms): 1,392 s on 16 vCPUs (AMD EPYC).", "rev-vdW-DF2 relaxation of a slab in our DFT code (84 atoms): 71 s on 16 vCPUs (Intel Xeon).", "rev-vdW-DF2 single point on a slab in our DFT code, with a search for lower electronic states, 2 runs (84 atoms): 73 to 595 s each on 16 vCPUs (AMD EPYC, Intel Xeon).", "r²SCAN+rVV10 single point on a slab in our DFT code, with a search for lower electronic states, 2 runs (84 to 91 atoms): 220 to 373 s each on 16 vCPUs (AMD EPYC).", "optB88-vdW single point on a slab in our DFT code, with a search for lower electronic states, 2 runs (84 to 91 atoms): 70 to 119 s each on 16 vCPUs (AMD EPYC).", "RPBE single point on a slab in our DFT code, with a search for lower electronic states, 2 runs (84 to 91 atoms): 80 s each on 16 vCPUs (AMD EPYC).", "searches for saddles and their ends with a learned potential, and not DFT (91 atoms): 22 s on one shared H100.", "a run of our DFT code that needed more memory (91 atoms): 1,392 s on 16 vCPUs (Intel Xeon).", "rev-vdW-DF2 single point on a slab in our DFT code, with a search for lower electronic states (91 atoms): 627 s on 32 vCPUs (AMD EPYC).", "rev-vdW-DF2 force constants of an adsorbate by finite differences in our DFT code, 2 runs (91 atoms): 531 to 1,261 s each on 16 vCPUs (AMD EPYC, Intel Xeon)."]}